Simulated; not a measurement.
{"formula": "RbPb2Br5", "space_group": "I4/mcm", "property": "relaxed structure and ground state", "method": {"name": "AM05", "program": "VASP 6.6.1", "in_general": "The crystal is relaxed with density functional theory in VASP, a plane-wave PAW code, using AM05, a GGA functional, with spin. DFT starts from a learned potential's guess (PET-MAD or PET-OMat) where that lies near the starting structure, and from the starting structure too where the guess goes far. A few collinear magnetic orders are tried wherever a moment survives, and the relaxation keeps the starting symmetry unless such an order lowers it. All this is at 0 K, for perfectly ordered crystals, without zero-point energy, spin–orbit coupling, a Hubbard U or long-range dispersion forces. VASP gives the energies, forces and stresses, and our own optimiser moves the atoms and the cell, with the stress corrected for the finite cutoff.", "caveats": ["Spin–orbit coupling, which is left out, may narrow this gap. In our tests on 186 insulators with lead, pooled over methods from PBE and r²SCAN to hybrids and G₀W₀, it took 0.3 eV off the gap in the median, and up to 1.4."]}, "structure": {"cell": {"a": 8.421, "c": 15.291}, "sites": [["Rb", "4a", 0, 0, 0.25], ["Pb", "8h", 0.1654, 0.6654, 0], ["Br", "4c", 0, 0, 0], ["Br", "16l", 0.1546, 0.6546, 0.3716]], "relaxed_in": "AM05", "starting_structure": "a measured one from the Crystallography Open Database", "before_relaxation": {"space_group": "I4/mcm", "cell": {"a": 8.41, "c": 14.5}, "sites": [["Rb", "4a", 0, 0, 0.25], ["Pb", "8h", 0.158, 0.658, 0], ["Br", "4c", 0, 0, 0], ["Br", "16l", 0.163, 0.663, 0.365]]}}, "values": {"volume_Å3_per_atom": 33.88, "density_g_per_cm3": 5.51, "formation_energy_eV_per_atom": -1.108, "band_gap_eV": 3.03, "least_direct_gap_eV": 3.2, "magnetic_order": "none"}, "measured": ["Measured at an unlisted temperature: a = 8.410 Å and c = 14.500 Å (Journal of the Chemical Society, page 119, 1937; COD 1010211). Cells that old were often given in kX units, and so may be 0.2% too short. The relaxed volume is 5.7% larger. In the measured cell, the relaxed fractional coordinates put every atom within 0.14 Å of its measured place."], "notes_on_the_results": {"notes": ["Relaxed RbPb₂Br₅: space group I4/mcm, 16 atoms in the primitive cell, 33.88 Å³ per atom, 5.51 g/cm³", "Neighbours: Rb has 10 Br (8 at 3.69 and 2 at 3.82 Å). Pb has 8 Br (2 at 2.91, 2 at 3.14 and 4 at 3.33 Å). Br1 has 4 Pb at 3.14 Å and 2 Rb at 3.82 Å. Br2 has 3 Pb (1 at 2.91 and 2 at 3.33 Å) and 2 Rb at 3.69 Å. The shortest Pb–Pb distance is 3.94 Å.", "Formation energy: −1.108 eV per atom, from bcc Rb (space group Im-3m), fcc Pb (space group Fm-3m) and solid Br₂ (space group Cmce).", "Magnetism: no moments survive from a start with parallel spins.", "Band gap (AM05): 3.03 eV, indirect, from a point near k = (0.54, 0.01, 0.07) to the zone-boundary point k = (0, 0, 1). The least direct gap is 3.20 eV, at the zone-boundary point k = (0, 0, 1). Spin–orbit coupling, which is left out, may narrow this gap. In our tests on 186 insulators with lead, pooled over methods from PBE and r²SCAN to hybrids and G₀W₀, it took 0.3 eV off the gap in the median, and up to 1.4. Here k is in the reciprocal axes of the conventional cell."]}, "run_times": {"this_calculation": ["VASP, AM05 single point, 2 runs (16 atoms): 64 s (16 k-points, spin-polarised, light settings) and 85 s (36 k-points) on 32 vCPUs (AMD EPYC).", "The learned potential PET-OMat, finite-difference Hessian to precondition DFT's relaxation (16 atoms): 9 s on 4 vCPUs (Intel Xeon).", "VASP, AM05 relaxation (16 atoms, 16 k-points, 4 steps): 2.9 min on 32 vCPUs (AMD EPYC).", "VASP, AM05 single point with band energies (16 atoms, 16 k-points, bands at 84 k-points): 4.5 min on 32 vCPUs (Intel Xeon).", "Together these used 5.3 vCPU-hours."]}}